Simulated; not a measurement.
{"formula": "CoCl2", "space_group": "R-3m", "property": "a magnetic insulator's quasiparticle gap, and each spin's band edges", "method": {"name": "spin-polarised G₀W₀, starting from the crystal as relaxed in r²SCAN+U+rVV10 (U = 2.3 eV on Co)", "program": "VASP 6.6.1; our DFT code", "settings": {"start": "r²SCAN"}, "as_run": ["G₀W₀ from r²SCAN, by VASP, on its structure and magnetic order from r²SCAN+U+rVV10, with the screening's full dependence on frequency and without spin–orbit coupling or phonons. The d orbitals of Co are filled as in the ground state, but neither r²SCAN nor G₀W₀ has a U.", "The shifts are those of like states in self-consistent r²SCAN+U, at the edges' k-points and others near them in energy. That run has a U of 4 eV, starts from the collinear filling of the d orbitals, and tries no other."], "by_quantity": ["band gap, least direct gap: G₀W₀ from r²SCAN", "band gap: G₀W₀ from r²SCAN with spin–orbit coupling"], "spin_orbit_shift_from": {"band gap": "r²SCAN+U"}, "in_general": "One step of many-body perturbation theory corrects each spin's band edges, in the ground state's magnetic order. Multiplets and phonons are left out, as is spin–orbit coupling unless named. Against 15 magnets' measured, mostly optical gaps, G₀W₀ from r²SCAN missed by 0.35 eV on average. From HSE06 it was near for Mn²⁺, and otherwise 0.8–1.8 eV too wide. In one more, nearly gapless in r²SCAN, both were far too narrow. VASP calculates every self-energy. Our own scripts extrapolate its results in mesh and basis, carry the basis's effect from state to state by a fit, interpolate between k-points, and add spin–orbit shifts from r²SCAN+U, or else PBEsol+U.", "caveats": ["In tests on several magnets, a second GW code with other pseudopotentials gave gaps up to 0.6 eV wider or narrower, which the stated numerical error doesn't cover."]}, "caution": "Some of these results are doubtful; see the notes after them.", "structure": {"cell": {"a": 3.555, "c": 17.177}, "sites": [["Co", "3a", 0, 0, 0], ["Cl", "6c", 0, 0, 0.2559]], "relaxed_in": "r²SCAN+U+rVV10 (U = 2.3 eV on Co)", "starting_structure": "a measured one from the Crystallography Open Database"}, "values": {"band_gap_by_G₀W₀_from_r²SCAN_in_eV": 3.41, "least_direct_gap_within_one_spin_by_G₀W₀_from_r²SCAN_in_eV": 3.44, "splitting_of_the_conduction_edge_between_the_spins_by_G₀W₀_from_r²SCAN_in_eV": 0, "splitting_of_the_valence_edge_between_the_spins_by_G₀W₀_from_r²SCAN_in_eV": 0, "edges_in_opposite_spins_by_G₀W₀_from_r²SCAN": false, "band_gap_of_the_r²SCAN_run_from_which_G₀W₀_starts_in_eV": 1.6, "margin_from_the_conduction_edge_up_to_the_lowest_empty_d_level_by_G₀W₀_from_r²SCAN_in_eV": 0, "band_gap_by_G₀W₀_from_r²SCAN_with_spin–orbit_coupling_in_eV": 3.41, "splitting_of_the_conduction_edge_between_the_spins_by_G₀W₀_from_r²SCAN_with_spin–orbit_coupling_in_eV": 0, "margin_from_the_conduction_edge_up_to_the_lowest_empty_d_level_by_G₀W₀_from_r²SCAN_with_spin–orbit_coupling_in_eV": 0}, "notes_on_the_results": {"notes": ["G₀W₀ from r²SCAN, by VASP, on its structure and magnetic order from r²SCAN+U+rVV10, with the screening's full dependence on frequency and without spin–orbit coupling or phonons. The d orbitals of Co are filled as in the ground state, but neither r²SCAN nor G₀W₀ has a U.", "Band gap by G₀W₀: 3.41 eV, indirect. The least direct gap is 3.44 eV. That is in the zone of the magnetic cell, which is twice as large as the crystal's primitive cell and folds its bands. Other k-points, in another valley or along a flat band, lie so near an edge in energy that whether the gap is direct is too close to tell. In r²SCAN+U+rVV10 the valence-band top lies elsewhere.", "By their charge within the atoms' spheres, the states at the top are 84% Co d, and those at the bottom 81% Co d. In these runs r²SCAN's own gap is 1.60 eV, and these two states lie 1.70 eV apart in it. The electrons' permittivity ε∞, in the RPA on r²SCAN's orbitals, is 3.5 on the finest mesh. The quasiparticles' weights Z are 0.66 at the top and 0.65 at the bottom.", "Convergence: meshes of 16 and 32 k-points, with the screening and the empty bands cut off at 100 eV, put the two edge states 3.80 eV apart. Extrapolating the mesh changes that by +0.02 eV, and extrapolating the basis by −0.41 eV. These steps are numerical, and only their sum is G₀W₀'s gap. The basis's effect was found on a coarse mesh, with cutoffs of up to 400 eV, and carried to these states by a fit on their orbitals. The gap's numerical error is about ±0.17 eV, mostly from the basis.", "With spin–orbit coupling and the spins along c, the gap is 3.41 eV. The shifts are those of like states in self-consistent r²SCAN+U, at the edges' k-points and others near them in energy. That run has a U of 4 eV, starts from the collinear filling of the d orbitals, and tries no other."], "on_the_method": {"caveats": ["Its least direct gap is in the zone of its magnetic cell, which is larger than the crystal's primitive cell and folds its bands, so an indirect gap can appear direct.", "The gap's numerical error is about ±0.17 eV, mostly from the basis."], "uncertainty_of_the_calculation": {"band gap": "0.17 eV"}}}, "run_times": {"this_calculation": ["Our DFT code, r²SCAN+U+rVV10 single point with band energies (6 atoms, 392 k-points, bands at 2 k-points, spin-polarised): 10 s on 4 vCPUs (AMD EPYC)."]}}